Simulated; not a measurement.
{"formula": "K2Ge(IO3)6", "space_group": "R-3", "property": "point defect", "of": {"defect": "N on O's site", "site": ["O", "18f", 0.0794, 0.1556, 0.1013]}, "method": {"name": "HSE06 supercell at one k-point, with the atoms held where r²SCAN left them after a search in PBEsol, and corrected for its size", "program": "VASP 6.6.1, with our DFT code for the band gap and the permittivities, and pydefect 0.10.1 for the correction"}, "notes": ["Only the nearest neighbours are listed, so longer bonds may be left out.", "The remaining notes are on the crystal's structure and ground state.", "The gap in r²SCAN is typically 20 to 30% too narrow, by our tests."], "caution": "Some of these results are doubtful; see the notes after them.", "structure": {"cell": {"a": 11.167, "c": 11.394}, "sites": [["K", "6c", 0, 0, 0.3244], ["Ge", "3a", 0, 0, 0], ["I", "18f", 0.0208, 0.4104, 0.7742], ["O", "18f", 0.0532, 0.5716, 0.3611], ["O", "18f", 0.0641, 0.5362, 0.1205], ["O", "18f", 0.0794, 0.1556, 0.1013]], "relaxed_in": "r²SCAN", "starting_structure": "a measured one from the Crystallography Open Database"}, "values": {"host_band_gap_eV": 4.53, "stable_charges": null, "transition_levels": [{"charges": "+3/+2", "above_valence_band_eV": 1.08, "below_conduction_band_eV": 3.45}, {"charges": "+2/-1", "above_valence_band_eV": null, "below_conduction_band_eV": null}]}, "ground_state": {"method": "r²SCAN", "program": "our DFT code", "energy_above_hull_meV_per_atom": 0, "magnetic_order": "none"}, "notes_on_the_results": {"notes": ["Charges from +3 to −1 were calculated, in a supercell of 54 atoms whose images lie 10.0 Å apart. There, at one mean-value k-point, away from Γ, VASP relaxed 19 defect structures with PBEsol, and then, with r²SCAN, the best at each charge that the defect held. A relaxation stops, often at its first step in the second functional, once it is predicted to gain under 4 meV more in the first or 8 meV in the second, and that gain is counted. One that runs out of steps may have up to 50 meV left. The size correction (after Kumagai and Oba) uses a static permittivity of 11.4 to 13.1 by axis. Of three sites it is on the one that is lowest at a charge of −1, by 0.06 and 0.23 eV in PBEsol. Its other charges were started only there, and on another site its levels may differ.", "VASP then ran HSE06 on five of the defect's structures and on the perfect cell, with the atoms held. Those are the states that were stable in r²SCAN or might become so, and the hybrid hasn't tested any other charge. The valence-band top is the perfect cell's highest level, moved by r²SCAN's step from its k-point to the true top, and the gap of 4.5 eV is HSE06's by our DFT code. These values leave out spin–orbit coupling, which narrows the ground state's gap by 0.05 eV.", "The study in r²SCAN has these doubts. The closed shell at a charge of +1 came out unstable beside a stable open one, from whose structure it wasn't started. So a lower form or spin of it may have been missed, and its energy and levels aren't settled. The hybrid ran only on its structures, so a level beside a charge of +1 isn't settled here either.", "As the Fermi level rises through the gap, the defect's charge seems to go from +3 to +2, then −1. (+3/+2) lies 1.08 eV above the valence-band top and 3.45 eV below the conduction-band bottom. (+2/−1) isn't settled, and came out 1.79 eV above the valence-band top and 2.73 eV below the conduction-band bottom. It takes more than one electron at once (negative U), and there the charge +1 lies 0.24 eV higher and 0 lies 0.02 eV higher.", "Counting from the valence-band top, the study from r²SCAN's energies, in the same gap, has (+3/+2) at 1.16 eV; (+2/0) at 1.72 eV; (0/−1) at 1.83 eV. Not all of that study's levels are settled.", "At a charge of −1, it has 1 I at 1.86 Å and 1 Ge at 1.88 Å, where O had 1 Ge at 1.90 Å and 1 I at 1.90 Å. At a charge of +2, with one unpaired electron and 93% of the atoms' spin on one N and one O, it has 1 O at 1.29 Å and 1 Ge at 2.07 Å, where O had 1 Ge at 1.90 Å and 1 I at 1.90 Å (of which 1 I is now 2.14 Å away), and lies 0.6 Å off the site, and one O atom has moved 1.1 Å towards the defect's site. At a charge of +3, it has 1 O at 1.21 Å, where O had 1 Ge at 1.90 Å and 1 I at 1.90 Å (of which 1 Ge is now 2.15 Å away and 1 I is now 2.36 Å away), and lies 0.9 Å off the site, and one O atom has moved 1.2 Å towards the defect's site.", "At a charge of +3, HSE06 leaves a force of 1.6 eV/Å, net of any in the perfect cell, on an atom, so that state might gain up to some tenths of an eV by relaxing.", "HSE06 often makes so wide a gap too narrow, by a few tenths of an eV or, in the widest, by over 2 eV, so levels may lie further from one edge or both than is given, and one just inside the true gap may be missed."], "on_the_method": {"known_error": "Only two deep acceptors' levels were checked, which were 0.06 and 0.13 eV deeper than measured."}}, "run_times": {"this_property": ["Our DFT code, HSE06 single point with band energies (27 atoms, 3×3×3 k-mesh, bands at 2 k-points): 2.0 min on 16 vCPUs (Intel Xeon).", "Our DFT code, r²SCAN single point with band energies (27 atoms, 54 k-points, bands at 4 k-points): 11 s on 16 vCPUs (Intel Xeon).", "Our DFT code, r²SCAN DFPT Γ-point phonons, permittivity and Born charges with their ground state (27 atoms, 3×3×3 k-mesh, further k-points of its own for the field's response): 81 s on 16 vCPUs (Intel Xeon).", "pydefect, finite-size charge corrections, 25 runs: 1 to 3 s each on 4 vCPUs, summing to 47 s.", "Its runs, timed or not, include those on the perfect crystal, and the semilocal search for the defect's structures."]}}